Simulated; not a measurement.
{"formula": "MgNiIrSn", "space_group": "I-4m2", "property": "Mössbauer parameters", "of": {"nucleus": "193Ir"}, "method": {"name": "r²SCAN", "program": "dft", "known_error": "These runs use's own PAW data, which differ from the ground state's."}, "notes": ["Spin–orbit coupling is left out, which can move the gradients at and beside Ir and Sn. In our tests it moved some heavy elements' by next to nothing, and Bi's in Bi₂Se₃ by over half."], "values": {"sites": {"Ir": {"isomer_shift_mm_per_s": -0.35, "quadrupole_splitting_mm_per_s": 1.06, "Vzz_1e21_V_per_m2": 6.86, "asymmetry": 0, "Vzz_axis": "along c"}}}, "structure": {"cell": {"a": 4.143, "c": 7.066}, "sites": [["Mg", "2a", 0, 0, 0], ["Ni", "2c", 0, 0.5, 0.25], ["Ir", "2d", 0, 0.5, 0.75], ["Sn", "2b", 0, 0, 0.5]], "relaxed_in": "r²SCAN", "starting_structure": "a calculated one from the Alexandria database"}, "ground_state": {"method": "r²SCAN", "program": "dft", "energy_above_hull_meV_per_atom": 51, "magnetic_order": "none"}, "notes_on_the_results": {"notes": ["The parameters are for atoms at rest. Velocities are for the γ ray of 73 keV. The splitting has the sign of eQVzz, for the ground level's tabulated quadrupole moment Q of +751 mb (Stone, IAEA, INDC(NDS)-0833, 2021).", "By Löwdin's projections in the DFT code, Ir's d orbitals hold 8.46 electrons, and dxy + dx²−y² − (dxz + dyz)/2 − dz² is 0.00, with z along the axis of Vzz. These counts move charge from anions to cations, so they compare only between sites with like neighbours, and to about 0.03 electron. A positive imbalance makes Vzz more positive, but uneven p orbitals, which aren't counted, often outweigh it.", "The isomer shift is against Ir metal, from the density at the nucleus by a straight line that is fitted to the measured shifts of 7 sites. So few sites make the known error itself unsure, and five of them are complex ions, which we calculated in salts of our own choice."]}, "run_times": {"this_property": ["r²SCAN single point with electric field gradients (4 atoms, 18,000 k-points): 93 s on 4 vCPUs (Intel Xeon).", "r²SCAN single point with electric field gradients on a coarser k-mesh as a check (4 atoms, 6,400 k-points): 56 s on 4 vCPUs (Intel Xeon).", "r²SCAN single point (4 atoms, 3,456 k-points): 42 s on 4 vCPUs (Intel Xeon).", "Together these used 13 vCPU-minutes."]}}